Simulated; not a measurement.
{"case": "B in place of Si at the interface of SiO₂ on Si(001), abrupt model", "method": "The results below are calculated by density functional theory, and not measured. Each follows the name of its functional. The learned potential PET-MAD relaxed 286 starting structures. From its lowest and displacements of the best, r²SCAN in our DFT code (PAW, 500 eV, Gaussian smearing of 0.1 eV) relaxed 26 to 0.02 eV/Å on a shifted 3×3 k-mesh, and gave the listed sites' values on 6×6. The slab has a dipole correction. Its two ends are held, at the distance that PET-MAD's relaxation or else the clean cell gave, unless r²SCAN's stress across it was over 0.3 GPa and so reset that. HSE06, also in our DFT code, ran on the whole cell at r²SCAN's structures. Its value is its difference from r²SCAN on 3×3, added to r²SCAN's. Taking that on 2×2 instead moves the energies and shifts that are given by up to 0.04 eV. For 1 of HSE06's sites our DFT code warned that a state with a gap or unpaired electrons might lie lower, which wasn't pursued. For the lower density, only each region's lowest site, and any undistorted rival of a distorted one, were relaxed again by r²SCAN in a wider cell, with spin where they had it and values on 2×2. The meshes leave a change of under about 0.03 eV between the densities unresolved. A site has spin only where a moment is given. Nothing has spin–orbit coupling.", "check_against_measurements": "This method failed its check against measurements: at Si/SiO₂, r²SCAN missed six segregation energies from silicon's interior by 0.46 eV (root mean square), binding all five donors and acceptors 0.4 to 0.5 eV too weakly, and HSE06 did no better. Four energies that involve the oxide's interior put the dopant 2.5 to 4.6 eV too high there, and five potential steps missed measured changes in the band offset, mostly at unknown densities of dopant, by 1.06 eV, against 0.64 eV for guessing no change. No measurement tested the offsets themselves, which site is lowest, or any interface but SiO₂ on Si and on SiC.", "numerical_checks": "In 13 cases at insulators, r²SCAN single points in VASP came within 0.06 eV of our DFT code's for one segregation energy each and any shift, and a finer k-mesh moved those by up to 0.03 eV. A longer search found one lower site for that energy, of N by 0.18 eV, and a form of Se in Si that only a dense sheet can take.", "limits": "This is one ordered interface at 0 K, with one dopant atom in each cell. It has no steps, dislocations, vacancies, clusters or second phases, which can dominate a real sample, and nothing tests whether so much of the dopant would dissolve.", "interface": "Calculated figures here are r²SCAN's, unless another method is named. The slab has 29 Å of Si(001), at r²SCAN's lattice constant (a = 5.444 Å), under 15 Å of SiO₂. The oxide is one small network of SiO₄ tetrahedra, of about 2.2 g/cm³ on average, which stands in for the glass but repeats with the cell. The middle of its widest cage is about 2.9 Å from the nearest atom. No bond dangles, and hydrogen closes both outer faces. The cell has four Si atoms that bond both to O and to the semiconductor, with which they are counted. They lie in one plane, and each has two O neighbours. Two O atoms each bridge two of them. It is from 288 networks that were annealed by switching bonds under a model of springs. Of the denser ones with this bonding, the learned potential PET-MAD picked and annealed four of low energy, and r²SCAN's energies chose among those. A real interface has many local structures, and this is only one. It was relaxed in r²SCAN with its top free, and its outer atoms at both ends are held from then on. Two dozen coolings of 3 ps with PET-MAD, which began at 700 to 1900 K, reached no lower structure (by more than 0.015 eV, once r²SCAN had relaxed the nearest).", "definitions": "The segregation energy is that of the cell with B on the lowest site found at the interface, less that with it on the lowest found in one side's interior, both in place of Si. It is negative where the dopant prefers the interface, which reaches from about 3.9 Å under the boundary to 4.3 Å over it. The boundary is the height at which Si, below, meets SiO₂. The energies in sites count from that lowest site at the interface. Every cell is neutral and has one dopant, so in an interior too the dopants form a sheet. Its carriers can pass to the other side, 1 to 2 nm away, so that reference isn't a bulk crystal's at a set Fermi level. The shift, or potential step, is the rise that the dopant gives to the bands of SiO₂ against those of Si, from the electrostatic potential at each side's deep atoms. B was also tried in place of O or as an interstitial, with DFT only where the potential put that near the lowest. Sites that replace different atoms are compared at the chemical potentials that the crystals Si and SiO₂ set, which is the oxygen-poor limit, with silica or germania in the quartz form.", "warnings": ["Some of these results are doubtful; see the notes after them."], "dopant_density_in_1e14_per_cm2": 1.69, "segregation_energy_eV": {"from the interior of Si": {"r2SCAN": -0.29, "HSE06": -0.25}, "from the interior of SiO₂": {"r2SCAN": null, "HSE06": null}}, "potential_step_eV": {"r2SCAN": 0.44, "HSE06": 0.4}, "lowest_site_at_the_interface": {"relaxed_in": "r2SCAN", "place": "the second atomic layer of Si", "sort": "in place of Si", "height_over_the_boundary_A": -1.9, "neighbours": "4 Si at 2.07 to 2.09 Å", "replaces_atom": 5}, "partition_energy_eV": {"inside SiO₂ less inside Si": {"r2SCAN": null, "HSE06": null}}, "at_a_lower_density_in_r2SCAN": {"dopant_density_in_1e14_per_cm2": 0.42, "segregation_energy_eV": {"from the interior of Si": -0.32, "from the interior of SiO₂": null}, "potential_step_eV": 0.2, "neighbours_at_the_interface": "4 Si at 2.04 to 2.07 Å"}, "sites": [{"relaxed_in": "r2SCAN", "place": "the interior of Si", "sort": "in place of Si", "height_over_the_boundary_A": -12.7, "neighbours": "4 Si at 2.09 Å", "replaces_atom": 37, "counts_as_the_interface": false, "energy_eV": {"r2SCAN": 0.29, "HSE06": 0.25}}, {"relaxed_in": "r2SCAN", "place": "the sixth atomic layer of Si", "sort": "in place of Si", "height_over_the_boundary_A": -7.3, "neighbours": "4 Si at 2.09 Å", "replaces_atom": 24, "counts_as_the_interface": false, "energy_eV": {"r2SCAN": 0.26}}, {"relaxed_in": "r2SCAN", "place": "the third atomic layer of Si", "sort": "in place of Si", "height_over_the_boundary_A": -3.2, "neighbours": "4 Si at 2.08 to 2.11 Å", "replaces_atom": 10, "counts_as_the_interface": true, "energy_eV": {"r2SCAN": 0.24}, "potential_step_eV": {"r2SCAN": 0.22}}, {"relaxed_in": "r2SCAN", "place": "the third atomic layer of Si", "sort": "in place of Si", "height_over_the_boundary_A": -3.2, "neighbours": "4 Si at 2.08 to 2.12 Å", "replaces_atom": 12, "counts_as_the_interface": true, "energy_eV": {"r2SCAN": 0.32}, "potential_step_eV": {"r2SCAN": 0.23}}, {"relaxed_in": "r2SCAN", "place": "the second atomic layer of Si", "sort": "in place of Si", "height_over_the_boundary_A": -1.9, "neighbours": "4 Si at 2.07 to 2.09 Å", "replaces_atom": 5, "counts_as_the_interface": true, "energy_eV": {"r2SCAN": 0.0, "HSE06": 0.0}, "potential_step_eV": {"r2SCAN": 0.44, "HSE06": 0.4}}, {"relaxed_in": "r2SCAN", "place": "the second atomic layer of Si", "sort": "in place of Si", "height_over_the_boundary_A": -1.9, "neighbours": "4 Si at 2.07 to 2.08 Å", "replaces_atom": 6, "counts_as_the_interface": true, "energy_eV": {"r2SCAN": 0.01, "HSE06": 0.0}, "potential_step_eV": {"r2SCAN": 0.48, "HSE06": 0.46}}, {"relaxed_in": "r2SCAN", "place": "the first atomic layer of Si", "sort": "in place of Si", "height_over_the_boundary_A": -0.4, "neighbours": "2 O at 1.38 to 1.41 Å", "replaces_atom": 3, "counts_as_the_interface": true, "energy_eV": {"r2SCAN": 0.88}, "potential_step_eV": {"r2SCAN": 0.27}}, {"relaxed_in": "r2SCAN", "place": "the interior of SiO₂", "sort": "in place of Si", "height_over_the_boundary_A": 6.8, "neighbours": "4 O at 1.45 to 1.46 Å", "replaces_atom": 97, "moment_muB": {"r2SCAN": 0.5}, "counts_as_the_interface": false, "energy_eV": {"r2SCAN": 3.23}, "raises_the_upper_ends_levels_against_the_lowers_by_eV": {"r2SCAN": 2.63}}, {"relaxed_in": "r2SCAN", "place": "the interior of SiO₂", "sort": "as an interstitial", "height_over_the_boundary_A": 6.8, "neighbours": "1 O at 1.31 Å and 1 Si at 1.98 Å", "largest_move_of_another_atom_A": 1.0, "moment_muB": {"r2SCAN": 1.0}, "counts_as_the_interface": false, "energy_eV": {"r2SCAN": 2.59}, "raises_the_upper_ends_levels_against_the_lowers_by_eV": {"r2SCAN": -0.47}}, {"relaxed_in": "r2SCAN", "place": "the interior of SiO₂", "sort": "in place of O", "height_over_the_boundary_A": 8.1, "neighbours": "1 O at 1.59 Å and 2 Si at 1.92 to 1.93 Å", "replaces_atom": 135, "moved_off_that_site_A": 1.0, "largest_move_of_another_atom_A": 0.8, "moment_muB": {"r2SCAN": 1.0}, "counts_as_the_interface": false, "energy_eV": {"r2SCAN": 2.52}, "raises_the_upper_ends_levels_against_the_lowers_by_eV": {"r2SCAN": 0.29}}], "change_in_an_electrons_potential_energy": {"about": "In r²SCAN, with the dopant on that lowest site: the median over the other atoms in slices of 4 Å, against the deep atoms of Si.", "height_over_the_boundary_A": [-29, -26, -22, -18, -14, -10, -6, -2, 3, 7, 10, 14], "eV": [-0.01, -0.01, 0.0, 0.01, 0.03, 0.07, 0.23, 0.37, 0.45, 0.44, 0.44, 0.44]}, "why_null": ["For r²SCAN's segregation energy from SiO₂, HSE06's segregation energy from SiO₂, r²SCAN's partition energy, HSE06's partition energy and the lower density's energy from SiO₂: inside SiO₂ the dopant trades charge with Si, so that its energy there is largely that of charging the slab, and depends on its depth."], "structures": {"about": "Cartesian positions in Å, both relaxed in r²SCAN. The doped one has the lowest site at the interface, and began from PET-MAD's relaxed structure. Atoms count from 1.", "cell": [[7.6995, 0.0, 0.0], [0.0, 7.6995, 0.0], [0.0, 0.0, 59.0747]], "boundary_z": 36.48, "held_atoms": [81, 82, 83, 84, 85, 86, 87, 88, 89, 90, 91, 92, 93, 94, 95, 96, 103, 106, 109, 113, 117, 118, 119, 120, 122, 126, 132, 148, 150, 155], "clean": ["Si 3.843 2.349 35.931", "Si 3.910 5.507 36.017", "Si 7.666 1.525 35.892", "Si 0.000 6.081 36.007", "Si 5.747 1.912 34.605", "Si 5.798 5.778 34.652", "Si 1.916 1.953 34.639", "Si 1.952 5.795 34.719", "Si 5.817 3.858 33.279", "Si 5.726 7.686 33.264", "Si 1.970 0.003 33.310", "Si 1.887 3.890 33.304", "Si 3.845 3.860 31.965", "Si 3.836 7.684 31.887", "Si 0.009 0.011 31.967", "Si 0.009 3.881 31.897", "Si 3.846 1.942 30.580", "Si 3.842 5.756 30.556", "Si 0.011 1.927 30.582", "Si 0.001 5.809 30.562", "Si 5.778 1.935 29.223", "Si 5.774 5.785 29.205", "Si 1.927 1.933 29.210", "Si 1.921 5.780 29.196", "Si 5.781 3.855 27.851", "Si 5.770 0.014 27.851", "Si 1.930 0.010 27.845", "Si 1.918 3.853 27.842", "Si 3.852 3.856 26.491", "Si 3.852 0.011 26.482", "Si 7.698 0.009 26.491", "Si 7.697 3.853 26.480", "Si 3.851 1.935 25.123", "Si 3.852 5.781 25.127", "Si 7.698 1.928 25.121", "Si 7.698 5.783 25.127", "Si 5.774 1.931 23.760", "Si 5.775 5.781 23.764", "Si 1.925 1.932 23.763", "Si 1.925 5.781 23.766", "Si 5.775 3.856 22.401", "Si 5.774 0.005 22.401", "Si 1.926 0.005 22.403", "Si 1.924 3.857 22.403", "Si 3.849 3.856 21.041", "Si 3.849 0.005 21.039", "Si 0.000 0.005 21.041", "Si 0.000 3.856 21.040", "Si 3.850 1.930 19.680", "Si 3.849 5.779 19.678", "Si 0.000 1.930 19.680", "Si 0.000 5.780 19.679", "Si 5.775 1.929 18.319", "Si 5.775 5.779 18.318", "Si 1.925 1.929 18.318", "Si 1.925 5.779 18.317", "Si 5.775 3.854 16.957", "Si 5.775 0.004 16.957", "Si 1.925 0.004 16.957", "Si 1.925 3.854 16.956", "Si 3.850 3.853 15.596", "Si 3.850 0.003 15.595", "Si 0.000 0.003 15.596", "Si 0.000 3.853 15.595", "Si 3.850 1.928 14.234", "Si 3.850 5.777 14.235", "Si 0.000 1.928 14.234", "Si 0.000 5.778 14.234", "Si 5.775 1.927 12.873", "Si 5.775 5.777 12.874", "Si 1.925 1.927 12.873", "Si 1.925 5.777 12.874", "Si 5.775 3.852 11.513", "Si 5.775 0.002 11.513", "Si 1.925 0.002 11.513", "Si 1.925 3.852 11.513", "Si 3.850 3.850 10.153", "Si 3.850 0.000 10.153", "Si 7.700 0.000 10.153", "Si 7.700 3.850 10.153", "Si 3.850 1.925 8.796", "Si 3.850 5.775 8.796", "Si 0.000 1.925 8.796", "Si 0.000 5.775 8.796", "Si 5.775 1.925 7.435", "Si 5.775 5.775 7.435", "Si 1.925 1.925 7.435", "Si 1.925 5.775 7.435", "H 5.775 0.771 6.500", "H 5.775 3.079 6.500", "H 5.775 6.929 6.500", "H 5.775 4.621 6.500", "H 1.925 3.079 6.500", "H 1.925 0.771 6.500", "H 1.925 4.621 6.500", "H 1.925 6.929 6.500", "Si 2.503 0.457 43.244", "Si 2.191 3.413 42.902", "Si 4.037 0.150 38.207", "Si 5.508 4.362 40.157", "Si 4.369 4.125 49.252", "Si 5.080 4.545 43.106", "Si 2.013 3.015 51.055", "Si 2.470 4.147 39.978", "Si 6.377 7.444 40.085", "Si 1.561 7.623 50.669", "Si 7.018 1.248 45.543", "Si 1.193 6.640 45.684", "Si 6.255 0.644 50.595", "Si 7.571 4.039 44.654", "Si 5.582 0.017 43.004", "Si 5.006 1.425 47.889", "Si 6.701 3.592 51.201", "Si 0.070 3.739 38.158", "Si 3.050 6.673 48.126", "Si 1.749 7.223 40.291", "H 6.533 4.315 52.465", "H 2.274 3.100 52.499", "H 2.160 6.969 51.837", "H 5.153 7.504 51.079", "O 2.300 6.230 46.774", "O 3.147 3.852 50.273", "O 1.985 6.841 49.324", "O 1.953 0.068 41.785", "O 5.694 1.403 46.439", "O 6.261 2.039 51.434", "O 0.322 0.186 46.231", "O 2.261 3.235 41.296", "O 6.003 3.924 44.262", "O 5.458 6.111 43.092", "O 6.636 3.599 39.301", "O 7.649 7.562 50.820", "O 7.560 2.498 37.176", "O 2.856 0.152 39.306", "O 0.103 2.668 45.480", "O 6.081 0.992 49.020", "O 3.902 3.915 36.449", "O 7.693 7.671 36.447", "O 3.782 0.385 47.885", "O 0.258 7.572 39.765", "O 0.201 5.372 45.500", "O 6.602 0.662 44.080", "O 5.896 5.915 40.153", "O 3.508 4.247 43.390", "O 1.961 5.629 40.343", "O 6.090 0.429 41.524", "O 5.486 3.861 41.692", "O 0.554 3.650 50.724", "O 3.995 6.453 37.362", "O 2.066 1.465 50.578", "O 1.931 7.089 44.309", "O 3.784 1.404 37.243", "O 7.637 5.158 37.368", "O 4.124 5.525 48.493", "O 5.765 4.254 50.058", "O 0.829 4.162 43.343", "O 5.475 0.402 38.914", "O 4.458 2.914 48.187", "O 4.105 0.566 43.270", "O 1.557 3.595 38.774", "O 2.056 1.963 43.591", "O 4.027 4.136 39.540"], "doped": ["Si 4.075 2.289 35.835", "Si 3.961 5.461 36.087", "Si 7.435 1.629 35.824", "Si -0.054 6.169 36.088", "B 5.755 1.939 34.649", "Si 5.800 5.798 34.664", "Si 1.909 1.973 34.733", "Si 1.948 5.821 34.825", "Si 5.820 3.681 33.518", "Si 5.729 7.908 33.509", "Si 1.965 0.034 33.419", "Si 1.887 3.905 33.418", "Si 3.884 3.868 32.118", "Si 3.879 7.733 32.048", "Si -0.031 0.041 32.116", "Si -0.031 3.873 32.052", "Si 3.843 1.967 30.721", "Si 3.875 5.784 30.741", "Si 0.016 1.941 30.720", "Si -0.028 5.820 30.742", "Si 5.778 1.953 29.367", "Si 5.774 5.802 29.351", "Si 1.929 1.950 29.350", "Si 1.923 5.798 29.398", "Si 5.781 3.873 28.001", "Si 5.771 0.030 28.002", "Si 1.931 0.013 28.013", "Si 1.922 3.885 28.012", "Si 3.849 3.875 26.650", "Si 3.848 0.020 26.643", "Si 7.704 0.020 26.650", "Si 7.703 3.874 26.642", "Si 3.846 1.949 25.287", "Si 3.852 5.795 25.282", "Si 7.705 1.944 25.286", "Si 7.701 5.798 25.282", "Si 5.775 1.944 23.928", "Si 5.776 5.794 23.921", "Si 1.926 1.944 23.921", "Si 1.926 5.794 23.921", "Si 5.776 3.866 22.561", "Si 5.775 0.020 22.561", "Si 1.927 0.018 22.558", "Si 1.925 3.868 22.558", "Si 3.851 3.865 21.198", "Si 3.851 0.016 21.197", "Si 0.001 0.016 21.198", "Si 0.000 3.865 21.197", "Si 3.851 1.940 19.834", "Si 3.851 5.789 19.835", "Si 0.001 1.940 19.834", "Si 0.000 5.790 19.835", "Si 5.776 1.937 18.472", "Si 5.776 5.787 18.472", "Si 1.926 1.937 18.472", "Si 1.926 5.787 18.474", "Si 5.775 3.861 17.110", "Si 5.775 0.011 17.110", "Si 1.926 0.011 17.110", "Si 1.926 3.861 17.110", "Si 3.850 3.859 15.748", "Si 3.850 0.009 15.748", "Si 0.001 0.009 15.748", "Si 0.001 3.859 15.748", "Si 3.850 1.933 14.386", "Si 3.850 5.782 14.385", "Si 0.001 1.933 14.386", "Si 0.001 5.782 14.385", "Si 5.775 1.930 13.024", "Si 5.775 5.780 13.024", "Si 1.925 1.930 13.023", "Si 1.925 5.780 13.023", "Si 5.775 3.854 11.662", "Si 5.775 0.004 11.662", "Si 1.925 0.004 11.662", "Si 1.925 3.854 11.662", "Si 3.850 3.851 10.301", "Si 3.850 0.001 10.301", "Si 7.700 0.001 10.301", "Si 7.700 3.851 10.301", "Si 3.850 1.925 8.942", "Si 3.850 5.775 8.942", "Si 0.000 1.925 8.942", "Si 0.000 5.775 8.942", "Si 5.775 1.925 7.581", "Si 5.775 5.775 7.581", "Si 1.925 1.925 7.581", "Si 1.925 5.775 7.581", "H 5.775 0.771 6.646", "H 5.775 3.079 6.646", "H 5.775 6.929 6.646", "H 5.775 4.621 6.646", "H 1.925 3.079 6.646", "H 1.925 0.771 6.646", "H 1.925 4.621 6.646", "H 1.925 6.929 6.646", "Si 2.501 0.447 43.212", "Si 2.127 3.400 42.849", "Si 4.073 0.129 38.195", "Si 5.500 4.342 40.171", "Si 4.368 4.126 49.251", "Si 5.017 4.535 43.117", "Si 2.013 3.015 51.055", "Si 2.472 4.124 39.895", "Si 6.369 7.424 40.125", "Si 1.561 7.623 50.669", "Si 7.022 1.243 45.543", "Si 1.201 6.641 45.668", "Si 6.255 0.644 50.595", "Si 7.542 4.048 44.636", "Si 5.543 0.015 43.033", "Si 5.005 1.424 47.891", "Si 6.701 3.592 51.201", "Si 0.040 3.789 38.150", "Si 3.048 6.673 48.120", "Si 1.775 7.222 40.228", "H 6.533 4.315 52.465", "H 2.274 3.100 52.499", "H 2.160 6.969 51.837", "H 5.153 7.504 51.079", "O 2.305 6.229 46.762", "O 3.147 3.852 50.273", "O 1.984 6.843 49.320", "O 2.060 -0.014 41.737", "O 5.704 1.403 46.447", "O 6.261 2.039 51.434", "O 0.345 0.194 46.225", "O 2.203 3.266 41.240", "O 5.965 3.952 44.276", "O 5.328 6.117 43.105", "O 6.677 3.611 39.355", "O 7.649 7.562 50.820", "O 7.399 2.648 37.085", "O 2.814 0.225 39.209", "O 0.087 2.672 45.451", "O 6.080 0.990 49.021", "O 4.026 3.849 36.411", "O 7.548 7.778 36.425", "O 3.782 0.384 47.881", "O 0.249 7.558 39.802", "O 0.203 5.375 45.481", "O 6.592 0.618 44.103", "O 5.856 5.904 40.178", "O 3.452 4.191 43.385", "O 2.010 5.634 40.185", "O 6.084 0.407 41.562", "O 5.450 3.854 41.711", "O 0.554 3.650 50.724", "O 4.037 6.365 37.458", "O 2.066 1.465 50.578", "O 1.933 7.082 44.286", "O 3.959 1.302 37.117", "O 7.614 5.273 37.469", "O 4.121 5.524 48.492", "O 5.765 4.254 50.058", "O 0.775 4.163 43.306", "O 5.469 0.402 38.969", "O 4.457 2.914 48.188", "O 4.096 0.645 43.312", "O 1.555 3.565 38.686", "O 1.953 1.932 43.490", "O 4.044 4.057 39.513"]}, "notes_on_the_results": {"warnings": ["The doped cell has a partly filled band. So its step includes the band bending in Si by any carriers that balance the dopant's charge, and isn't a change in the band offset."]}, "run_times": ["r²SCAN relaxation in our DFT code, 32 runs (162 to 163 atoms): 82 to 957 s each on 16 vCPUs (AMD EPYC, Intel Xeon).", "search of the dopant's sites with the learned potential PET-MAD (162 atoms): 940 s on 16 vCPUs (AMD EPYC).", "r²SCAN single point in our DFT code, 24 runs (2 to 162 atoms): 4 to 270 s each on 16 vCPUs (AMD EPYC).", "r²SCAN single point in our DFT code, 6 runs (162 to 648 atoms): 123 to 502 s each on 32 vCPUs (AMD EPYC).", "HSE06 single point in our DFT code, 4 runs (162 atoms): 132 to 182 s each on 32 vCPUs (AMD EPYC).", "HSE06 single point in our DFT code, 4 runs (162 atoms): 93 to 128 s each on 16 vCPUs (AMD EPYC).", "r²SCAN relaxation in our DFT code, 3 runs (648 atoms): 198 to 1,379 s each on 60 vCPUs (Intel Xeon).", "r²SCAN band edges of a bulk crystal in our DFT code, 2 runs (2 atoms): 4 to 5 s each on 16 vCPUs (AMD EPYC).", "HSE06 band edges of a bulk crystal in our DFT code (2 atoms): 6 s on 16 vCPUs (AMD EPYC)."]}